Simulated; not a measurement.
{"formula": "Y2Au6Al", "space_group": "P-3m1", "property": "optical response and colour of a metal", "method": {"name": "r²SCAN", "program": "dft", "known_error": "In our tests on 21 metals, its reflectance near 633 nm missed the measured one by 4 percentage points in the median, but by 19 to 28 in copper, TiN and AuAl₂, and in an earlier test by 38 in VN."}, "notes": ["The spectrum is that of independent particles, without local fields or spin–orbit coupling. The free electrons' damping isn't calculated, but taken as 0.1 eV. The transitions between bands are smeared by 0.1 eV, and their lifetimes, which would smooth peaks and dips, are left out.", "A reflectance is a flat surface's at normal incidence, and the colour is that of its mirror reflection in daylight. They and ε are means over polarisations. The film is free-standing and has that mean ε, and the sunlight is AM1.5G. The sphere is far smaller than the wavelength, and a value for a range is a mean over photon energy.", "r²SCAN puts the filled d bands of Au too high, so any transitions from them begin too low, in a true metal by some tenths of an eV.", "The lowest plasmon is taken as the first energy at which ε₁ rises through zero with an ε₂ under 2, or under 5 if that zero is sharp. The strongest peak of energy loss can lie far higher. Over 8 eV ε₁ often grazes zero, so the plasmon can be many eV wide, and another zero could have counted. Its energy hasn't been tested against measurement."], "structure": {"cell": {"a": 6.073, "c": 5.638}, "sites": [["Y", "2d", "1/3", "2/3", 0.1588], ["Au", "6i", 0.178, 0.822, 0.6917], ["Al", "1a", 0, 0, 0]], "relaxed_in": "r²SCAN", "starting_structure": "a calculated one from the Alexandria database"}, "values": {"unscreened_plasma_energy_of_free_electrons_eV": 5.01, "least_unscreened_plasma_energy_over_polarisations_eV": 4.88, "polarisation_of_plasmon_and_onset": "none, as they are those of the mean ε", "lowest_plasmon_eV": 11.34, "interband_onset_eV": null, "reflectance_percent": {"450 nm": 62, "550 nm": 78, "633 nm": 76, "650 nm": 77}, "permittivity_at_633_nm": {"ε1": -18, "ε2": 14}, "interband_ε2": {"0.5 eV": 81, "0.75 eV": 69, "1 eV": 52, "1.25 eV": 39, "1.5 eV": 30, "2 eV": 13, "3 eV": 4.2, "5 eV": 7.2}, "plasmonic_quality_−ε1/ε2_at_633_nm": 1.3, "colour_CIELAB": {"L*": 90, "a*": -5, "b*": 12, "C*": 13}, "sunlight_absorbed_by_an_opaque_piece_percent": 27, "daylight_through_a_10_nm_film_percent": 34, "width_of_hyperbolic_range_eV": 0.0, "absorption_of_a_small_sphere_in_water_um2_per_um3": {"400 to 700 nm": 31, "700 to 1350 nm": 3.0}, "mean_interband_ε2_from_800_to_2500_nm": 53}, "ground_state": {"method": "r²SCAN", "program": "dft", "energy_above_hull_meV_per_atom": 57, "magnetic_order": "none"}, "notes_on_the_results": {"notes": ["The free electrons' plasma energy is 5.01 eV (4.9 across c and 5.3 along c). The mean ε₁ first rises through zero at 3.28 eV, but with an ε₂ of 5.2 that is too damped to count as a plasmon. The lowest zero that is sharp, or has little loss, is the plasmon at 11.34 eV.", "Up to 8 eV, the mean ε₂ of the transitions between bands has a local peak of 9.0 at 4.2 eV. It is already over 1 at 0.3 eV, the lowest energy that is looked at, so no onset is given. A clear window, in which it stays under 1 just above the plasmon, is looked for only where the plasmon lies under 5 eV.", "At 633 nm, depending on the polarisation, it reflects 79% across c and 70% along c, a contrast of 9 points.", "Between 0.5 and 5 eV, a small sphere of it in water absorbs with its most prominent peak at 2.91 eV, where its cross-section for each volume is 72 μm² per μm³ and ε is −3.8 + 4.0i for the polarisation that absorbs most. The sphere's plasmon needs ε₁ near −3.5 and a small ε₂.", "From 6.68 eV to 7.27 eV, ε₁ is negative for one polarisation and positive for another, and that is the widest of several such stretches. But to count as hyperbolic it has to be larger in size than ε₂ in both, and no such range is 0.05 eV wide. Within that stretch it comes nearest at 6.88 eV, where ε is −0.93 + 3.0i across c and 0.63 + 4.3i along c."]}, "run_times": {"this_property": ["r²SCAN single point with independent-particle optics (9 atoms, 384 k-points, 135 bands, k·p interpolation between the k-points): 1.9 min on 4 vCPUs (AMD EPYC)."]}}